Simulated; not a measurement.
{"property": "capture of carriers at a defect's level", "host": "α-Al₂O₃", "formula": "Al2O3", "space_group": "R-3c", "defect": "an interstitial Ta", "symbol": "Ta_i", "level": "(-1/-2)", "method": "Every value is calculated by DFT, and not measured, in our plane-wave PAW DFT code. Each is under its method's name: the screened hybrid HSE06; DD-r²SCAN, which is r²SCAN with a share of 1/ε∞ = 0.322 of unscreened exact exchange; the middle-range hybrid HISS; or plain r²SCAN, whose gap is too narrow. The cell has 190 sites, on r²SCAN's lattice, with one mean-value k-point and smooth cutoffs centred on 510 eV (HSE06 and HISS) and 540 eV (DD-r²SCAN and r²SCAN). Each charge's start came from a search of many sites, shapes and spins in r²SCAN and HSE06. HSE06 relaxed those starts. To find two states that a downhill path joins, one charge's structure is then given the other charge and relaxed. Each method relaxed both states at those spins, and followed each along the line through the minima, with closed shells kept unpolarised. Lower electronic states were searched for at both minima's structures, and not at the other points. The points take a looser SCF tolerance than the default, which moved a test's energy by under 0.2 meV. Where the carrier leaves its orbital on the defect, the difference of the two curves is extended as a straight line. Levels have Kumagai and Oba's correction (Phys. Rev. B 89, 195205), and count from that method's own band edges. The ions beyond the cell are added, as a second vibration that a point charge displaces, to the relaxation energies, Huang–Rhys factors, light, barriers and cross-sections. Cross-sections follow Alkauskas, Yan and Van de Walle (Phys. Rev. B 90, 075202), on each method's anharmonic curves. All take HSE06's electron–phonon coupling with the bands within 26 meV of the edge, uncorrected for the cell's charge, and a point charge's Sommerfeld factor at HSE06's harmonic mean mass. That analysis is by our own code. There is no spin–orbit coupling, dispersion term, vibrational entropy or narrowing of the gap by vibrations.", "lab_check": {"result": "This kind missed most of the marks that were set before it was compared with measurements. Only its levels passed. The figures are HSE06's, mostly for Si, Ge and GaN, and no gate oxide or silicon nitride was checked.", "levels": "Passed in HSE06 and DD-r²SCAN, and missed in the other two. 55 of 57 were found, and missed by 0.13 eV on average (10% of the gap), and by up to 0.67. DD-r²SCAN's missed by 0.13, HISS's by 0.18 and r²SCAN's by 0.28. Differences within a host missed by 0.14 eV, which is 90% of their mean size, though those over 0.2 eV had the right sign in 93% of pairs. The only three in oxides (Ga₂O₃ and ZnO) were all about 0.4 eV too shallow (34 to 71% of their depth). HSE06's gaps of GaN and AlN are 8% too narrow, and the other hybrids' 5 to 16% too wide. Oxides' gaps may be further off.", "relaxation_energies": "Missed. 20 were too large by 0.17 eV on average (53% of the measured mean), as an offset and not a factor, and the other hybrids' were larger still. In GaN about 0.07 eV of that comes from how the measured ones are defined. Changes within a host were good to 28%, and those over 0.1 eV had the right sign in 96% of pairs. Ten phonon energies were 37% too low, largely as they leave out the ions beyond the cell.", "light": "Missed. All 16 energies were too low, by 0.45 eV on average (17%; DD-r²SCAN's missed by 12% and HISS's by 11%) and by up to 1.3 in ZnO, though changes over 0.2 eV within a host all had the right sign. Ten widths in GaN were within 11% on average, but their order was unreliable.", "cross_sections": "Missed badly. 30 of 44 got a value. The 16 that release under three times their relaxation energy were off by a median factor of 10, and by up to 10⁵. The other 14 were off by a median factor of about 6,000, and by up to 10¹⁰ or more, nearly all too low, as were all 7 at attractive centres.", "barriers": "Missed. The cross-sections' own had a value for only 11, which missed by 0.02 eV on average, or as much as their size. Of the 16 classical barriers on the curves, 8 were under 0.1 eV, and the rest were 0.12 to 2.3 eV. So a high barrier or a small cross-section here doesn't show that the real capture is slow."}, "known_error": "A random sample, of 69 levels of 25 defects, was repeated in HSE06 in a cell about twice as large, at one k-point. In gaps over 2 eV the levels moved by 0.3% of the gap on average, the relaxation energies by 1.5% of their mean and the barriers by 5% of theirs. In narrower gaps those were 1.3%, 7% and 27%, the last mostly in a few cases. Cross-sections typically moved under twofold, but at worst by over 10⁵ (in Ge). By the later, fuller set of those repeats, about one in nine distances between the minima, and one in seven Huang–Rhys factors, moved by 10% or more. Searching 26 crossings in all coordinates changed their barriers by about 20% of their mean, and lowered 5 by over 0.1 eV. In a small cell, VASP's HSE06 repeated 172 sums of the two relaxation energies to 0.3% of their mean in the wider gaps, and to 0.5% in the narrower. In one more it ended in another electronic state, and was 55% higher. A barrier that rests on an extended curve is rough. Searching 47 defects again, with three times the random moves, found a state that was over 0.1 eV lower at 5 of their 154 stable charges (3%), all in oxides.", "definitions": "Q is the mass-weighted distance along the straight line from the higher charge's minimum (x = 0) to the lower's (x = 1). A charge's relaxation energy is its energy at the other's structure above its own minimum. Its phonon energy is from the cell's curvature along Q about that minimum, and its Huang–Rhys factor counts the phonons in its relaxation. A barrier on the curves is the least classical energy at which the two states meet, with the carrier at its band's edge. Tunnelling or a crossing off the line can make a real activation energy far lower, and a repulsive centre's field adds to it. Marcus's is (released − λ)²/4λ, for the mean relaxation energy λ, where the two are within twofold. A capture is inverted if it releases more than the final charge's relaxation energy. Light's energies are vertical ones, between the level and that band's edge. They're given where they lie in the gap and both charges keep the carrier on the defect, and don't show that it glows. A width is at half height, for a Gaussian. It takes one vibration along the line for all those in the cell, and so is narrower than they would give wherever soft and stiff ones both take part. A cross-section is for direct capture by many phonons alone, into one final structure, and is the coefficient over √(3kT/m), with the density-of-states mass. It leaves out capture through excited or hydrogen-like states, other vibrations, Auger capture and light, so a real one can be far larger. The carrier is taken to be in its band, though many oxides trap holes by themselves. A host's atom between the sites, with an empty site beside it, has sometimes just swung aside by about 1 Å, with its bonds whole. A small v is a vacancy.", "notes_with_values_in_HSE06_unless_they_name_another_method": ["Some of these results are doubtful; see the notes after them."], "band_gap_eV": {"HSE06": 8.11, "DD-r²SCAN": 10.15, "HISS": 9.45, "r²SCAN": 7.15}, "level_above_valence_band_eV": {"HSE06": 7.04, "DD-r²SCAN": 8.29, "HISS": 7.84, "r²SCAN": 6.33}, "distance_between_the_minima_u½Å": {"HSE06": 1.67, "DD-r²SCAN": 1.67, "HISS": 1.66, "r²SCAN": 1.73}, "longest_move_of_an_atom_Å": {"HSE06": 0.14, "DD-r²SCAN": 0.13, "HISS": 0.13, "r²SCAN": 0.14}, "part_of_each_relaxation_energy_from_ions_beyond_the_cell_eV": 0.39, "states": [{"charge": -1, "net_spin_μB": 2, "structure_in_HSE06": "One O lies between the sites, with 4 Al at 1.78 to 1.90 Å and 2 O at 2.11 to 2.24 Å. One Ta lies between the sites, with 5 O at 2.14 to 2.22 Å and 4 Al at 2.34 to 2.64 Å. A 4-fold site of O is empty, 1.35 Å from the O and 1.84 Å from the Ta. Those two atoms are 2.94 Å apart. Of the host's other atoms, these have drawn together: Al–Al from 3.50 to 2.90 Å. Of the host's other atoms, these have drawn apart: Al–O from 1.86 to 2.52 Å and O–Al from 1.97 to 2.56 Å.", "relaxation_energy_eV": {"HSE06": 1.13, "DD-r²SCAN": 1.18, "HISS": 1.18, "r²SCAN": 1.13}, "phonon_energy_meV": {"HSE06": 47, "DD-r²SCAN": 48, "HISS": 48, "r²SCAN": 45}, "Huang_Rhys_factor": {"HSE06": 19.0, "DD-r²SCAN": 20.0, "HISS": 20.0, "r²SCAN": 20.0}}, {"charge": -2, "net_spin_μB": 1, "structure_in_HSE06": "One O lies between the sites, with 4 Al at 1.75 to 1.90 Å and 2 O at 2.08 to 2.22 Å. One Ta lies between the sites, with 5 O at 2.18 to 2.26 Å and 4 Al at 2.32 to 2.58 Å. A 4-fold site of O is empty, 1.45 Å from the O and 1.81 Å from the Ta. Those two atoms are 3.01 Å apart. Of the host's other atoms, these have drawn apart: Al–O from 1.86 to 2.52 Å and O–Al from 1.97 to 2.69 Å.", "relaxation_energy_eV": {"HSE06": 1.11, "DD-r²SCAN": 1.16, "HISS": 1.16, "r²SCAN": 1.11}, "phonon_energy_meV": {"HSE06": 47, "DD-r²SCAN": 48, "HISS": 49, "r²SCAN": 46}, "Huang_Rhys_factor": {"HSE06": 19.0, "DD-r²SCAN": 19.0, "HISS": 19.0, "r²SCAN": 19.0}}], "electron_capture": {"reaction": "Ta_i(-1) + e⁻ → Ta_i(-2)", "centre": "repulsive", "energy_released_eV": {"HSE06": 1.08, "DD-r²SCAN": 1.86, "HISS": 1.6, "r²SCAN": 0.82}, "barrier_on_the_curves_eV": {"HSE06": 0.0, "HISS": 0.04, "r²SCAN": 0.02}, "Marcus's_barrier_eV": {"HSE06": 0.0, "DD-r²SCAN": 0.1, "HISS": 0.04, "r²SCAN": 0.02}, "emitted_light_eV": {"DD-r²SCAN": 0.7, "HISS": 0.44}, "absorbed_light_that_frees_the_carrier_eV": {"HSE06": 2.2, "DD-r²SCAN": 3.03, "HISS": 2.78, "r²SCAN": 1.95}, "doubts_on_the_cross_section": "The coupling along the line is very weak, as it is where symmetry forbids it, so other vibrations, or a band just past the edge, may carry the capture.", "direct_multiphonon_cross_section_at_300_K_cm²": {"HSE06": 4.1e-19, "DD-r²SCAN": 5e-20, "HISS": 1.7e-19, "r²SCAN": 2.4e-19}, "its_range_among_the_hybrids_in_decades": 0.9, "in_HSE06": {"coupling_eV_per_u½Å": 0.0035, "coupling_taken_at": "Ta_i(-2)", "Sommerfeld_factor_at_300_K": 0.011, "coefficient_at_300_K_cm³_per_s": 7.7e-12, "cross_section_cm²": {"150 K": 1.2e-19, "450 K": 6.5e-19}, "its_activation_energy_near_300_K_eV": 0.04}}, "hole_capture": {"reaction": "Ta_i(-2) + h⁺ → Ta_i(-1)", "centre": "attractive", "energy_released_eV": {"HSE06": 7.04, "DD-r²SCAN": 8.29, "HISS": 7.84, "r²SCAN": 6.33}, "barrier_on_the_curves_eV": {"HSE06": "over 2.5", "DD-r²SCAN": "over 2.5", "HISS": "over 2.5", "r²SCAN": "over 2.5"}, "Marcus's_barrier_eV": {"HSE06": "over 2.5", "DD-r²SCAN": "over 2.5", "HISS": "over 2.5", "r²SCAN": "over 2.5"}, "emitted_light_eV": {"HSE06": 5.91, "DD-r²SCAN": 7.12, "HISS": 6.66, "r²SCAN": 5.2}, "its_width_at_0_K_eV": {"HSE06": 0.65, "DD-r²SCAN": 0.67, "HISS": 0.67, "r²SCAN": 0.65}, "absorbed_light_that_frees_the_carrier_eV": {"DD-r²SCAN": 9.45, "HISS": 9.0}, "doubts_on_the_cross_section": "In HSE06 the capture releases over three times its relaxation energy, where one vibration gives far too little, and other routes usually take over. An attractive centre often captures much faster through its hydrogen-like states.", "direct_multiphonon_cross_section_at_300_K_cm²": {"HSE06": "under 1e-24", "DD-r²SCAN": "under 1e-24", "HISS": "under 1e-24", "r²SCAN": "under 1e-24"}, "in_HSE06": {"coupling_eV_per_u½Å": 0.0051, "coupling_taken_at": "Ta_i(-1)", "Sommerfeld_factor_at_300_K": 31.0}}, "agreement_between_methods": {"the_level_lies": {"in the gap's upper half": "HSE06, DD-r²SCAN, HISS and r²SCAN"}, "the_lower_barrier_on_the_curves_is": {"the electron's": "HSE06, DD-r²SCAN, HISS and r²SCAN"}, "the_electron's_capture_is": {"not inverted": "HSE06 and r²SCAN", "inverted": "DD-r²SCAN and HISS"}, "the_hole's_capture_is": {"inverted": "HSE06, DD-r²SCAN, HISS and r²SCAN"}, "range_of_λ_among_the_hybrids_as_percent_of_its_mean": 4}, "atoms_in_HSE06": {"orbital_that_takes_the_carrier": "By Löwdin's projections at x = 0.5 and one k-point, which can make like atoms differ, it has 63% on Ta1 (mostly d) and 10% on Al1 (mostly p), and 0% on the half of the atoms that is furthest from the defect.", "bonds_and_near_distances_that_change_most_Å_from_-1_to_-2": ["Al4–O2 1.918 → 1.985", "O9–Al5 2.141 → 2.207", "O1–Ta1 2.939 → 3.005", "Al3–O1 1.881 → 1.822", "Al2–O10 1.911 → 1.962", "Al3–O8 1.962 → 2.011"], "columns": "atom | place at x = 0, in Å from the defect's middle | move to x = 1, in Å | moments at x = 0 and 1, in μB", "nearest_atoms": ["O1 | 0.05 0.83 1.12 | -0.01 0.04 0.09 | 0.04 0.01", "Ta1 | -0.44 -1.05 -1.08 | 0.01 0.06 -0.01 | 1.22 0.63", "Al1 | -0.40 1.49 -0.47 | -0.07 -0.07 0.10 | 0.08 0.01", "Al2 | -0.53 -0.91 1.25 | 0.00 0.04 -0.03 | 0.06 0.03", "Al3 | -0.41 1.55 2.80 | 0.01 0.02 0.04 | 0.00 0.00", "Al4 | 1.85 0.29 1.34 | -0.01 -0.04 -0.07 | 0.02 0.01", "Al5 | 1.80 0.31 -1.44 | -0.02 -0.01 0.00 | 0.05 0.03", "O2 | 1.42 1.86 2.36 | 0.04 0.01 0.01 | 0.00 0.00", "O3 | 1.33 -1.34 -2.26 | 0.04 0.00 -0.02 | 0.07 0.04", "O4 | 0.31 -2.83 -0.14 | -0.01 0.01 0.00 | 0.05 0.03", "O5 | -1.48 0.27 -2.45 | -0.04 -0.03 -0.10 | 0.06 0.03", "O6 | -2.37 -1.04 -0.08 | -0.03 0.00 0.01 | 0.05 0.03", "O7 | -1.50 -2.62 -2.25 | -0.01 0.01 -0.01 | 0.03 0.01", "O8 | -1.57 0.00 2.44 | -0.02 -0.01 0.01 | 0.00 0.00", "O9 | 2.60 -1.04 0.02 | 0.09 -0.04 0.01 | 0.04 0.01", "O10 | -1.25 -2.42 2.17 | -0.01 0.00 0.00 | 0.00 0.00"]}, "curves_in_HSE06": {"columns": "x | Q in u½Å | the cell's energy in eV above its own minimum, of Ta_i(-1) | of Ta_i(-2). Brackets mark a point that the curve leaves out, as one charge's electrons are changing their state there or before it, and a dash one that wasn't obtained.", "points": ["-1.91 | -3.20 | 2.595 | –", "-1.40 | -2.34 | 1.398 | (3.297)", "-0.91 | -1.53 | 0.598 | 2.515", "-0.44 | -0.73 | 0.139 | 1.456", "0.00 | 0.00 | 0.000 | 0.715", "0.25 | 0.42 | 0.046 | 0.406", "0.50 | 0.84 | 0.183 | 0.181", "0.75 | 1.26 | 0.412 | 0.046", "1.00 | 1.67 | 0.734 | 0.000", "1.44 | 2.41 | 1.520 | 0.143", "1.89 | 3.17 | 2.647 | 0.604", "2.35 | 3.94 | 4.106 | 1.404", "2.84 | 4.75 | 5.969 | 2.604"]}, "host_crystal": {"primitive_cell_Å": ["-4.7596 0.0000 0.0000", "2.3798 -4.1219 0.0000", "-2.3798 1.3740 4.3321"], "supercell_matrix": [[-2, -3, -1], [0, 2, -1], [3, 0, -1]], "nearest_image_Å": 12.7, "means_over_directions_in_r²SCAN": {"optical_permittivity": 3.1, "static_permittivity": 10.1, "mean_longitudinal_optical_phonon_meV": 108}, "masses_of_one_band_and_valley_in_HSE06": {"electron": {"density_of_states": 0.38, "harmonic_mean": 0.38}, "hole": {"density_of_states": 2.1, "harmonic_mean": 0.9}}}, "notes_on_the_results": {"notes_with_values_in_HSE06_unless_they_name_another_method": ["Ta_i(-1) is never the lowest charge (a negative U), by at least 0.20 eV: 0 and -2 are equal at 7.15 eV from the valence band's edge.", "In the search for starts Ta_i(-1) had another spin within 0.1 eV, so its spin is undecided.", "This Ta_i(-2) lies 0.09 eV above the lowest that was found at that charge, and so is metastable. The level between the two charges' lowest states is at 6.95 eV from the valence band's edge."]}, "run_times": ["HSE06 relaxation and search for lower electronic states in our DFT code, 4 runs (191 atoms): 22 to 28 s each on one H100.", "HSE06 in our DFT code: both charges' relaxations, the points of both curves, and the searches for lower electronic states (191 atoms): 187 s on one H100.", "HSE06 relaxation of the perfect supercell, and band edges in the primitive cell, in our DFT code (190 atoms): 22 s on one H200.", "HSE06 electron–phonon couplings with the band edges in our DFT code (191 atoms): 138 s on one H100.", "DD-r²SCAN in our DFT code: both charges' relaxations, the points of both curves, and the searches for lower electronic states (191 atoms): 268 s on one H100.", "DD-r²SCAN relaxation of the perfect supercell, and band edges in the primitive cell, in our DFT code (190 atoms): 14 s on one H200.", "HISS in our DFT code: both charges' relaxations, the points of both curves, and the searches for lower electronic states (191 atoms): 249 s on one H100.", "HISS relaxation of the perfect supercell, and band edges in the primitive cell, in our DFT code (190 atoms): 28 s on one H200.", "r²SCAN in our DFT code: both charges' relaxations, the points of both curves, and the searches for lower electronic states (191 atoms): 892 s on 32 vCPUs (AMD EPYC 9755).", "r²SCAN relaxation of the perfect supercell, and band edges in the primitive cell, in our DFT code (190 atoms): 12 s on 32 vCPUs (AMD EPYC)."]}